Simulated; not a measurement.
{"formula": "MgAl2B28", "space_group": "Cm", "property": "Bader charges", "method": {"name": "r²SCAN, with Bader's analysis of the density", "program": "our DFT code", "known_error": "In our tests on over 100 crystals, our DFT code's and VASP's mean charges of an element differed by 0.01 e in the median, and by about 0.3 e at most, in perchlorates, where our DFT code's match a calculation with all the electrons."}, "notes": ["Sites are numbered by element in the order of the structure's list, and are given only where an element's atoms differ by 0.05 e or more.", "A Bader charge is not an oxidation state: in a salt it's usually smaller, and in an alloy it also counts how the atoms share the space.", "Our own script averages the atoms' charges, and gives any maximum of the density on a bond between two like atoms of a non-metal or metalloid to those atoms."], "caution": "The crystal's structure or ground state is in some doubt; see the notes after the results.", "structure": {"cell": {"a": 9.918, "b": 10.233, "c": 5.872, "beta": 125.71}, "sites": [["Mg", "2a", -0.0054, 0, 0.057], ["Al", "2a", 0.2738, 0, 0.9221], ["Al", "2a", 0.6108, 0, 0.8581], ["B", "4b", 0.0265, 0.1851, 0.3717], ["B", "4b", 0.0249, 0.1848, 0.6799], ["B", "4b", 0.0402, 0.3356, 0.5395], ["B", "4b", 0.1862, 0.3383, 0.1933], ["B", "4b", 0.1984, 0.1873, 0.3572], ["B", "4b", 0.1991, 0.1881, 0.0457], ["B", "4b", 0.2401, 0.403, 0.7378], ["B", "4b", 0.3143, 0.3324, 0.5666], ["B", "4b", 0.3161, 0.3302, 0.0692], ["B", "4b", 0.3382, 0.0852, 0.341], ["B", "4b", 0.3862, 0.417, 0.3889], ["B", "4b", 0.4064, 0.172, 0.6575], ["B", "4b", 0.4131, 0.1737, 0.1679], ["B", "4b", 0.4807, 0.0996, 0.9814]], "relaxed_in": "r²SCAN", "starting_structure": "a calculated one from the Materials Project"}, "values": {"mean_charges_e": {"Mg": 1.72, "Al": 2.38, "B": -0.23}, "charges_of_unlike_sites_e": {"Al1": 2.31, "Al2": 2.45, "B1": -0.14, "B2": -0.2, "B3": -0.19, "B4": -0.18, "B5": -0.13, "B6": -0.46, "B7": -0.42, "B8": 0.07, "B9": -0.26, "B10": -0.28, "B11": -0.06, "B12": -0.13, "B13": -0.22, "B14": -0.65}, "mean_basin_volumes_Å3": {"Mg": 5.5, "Al": 4.7, "B": 8.1}}, "ground_state": {"method": "r²SCAN", "program": "our DFT code", "energy_above_hull_meV_per_atom": 22, "magnetic_order": "none"}, "notes_on_the_results": {"notes": ["The remaining notes are on the crystal's structure and ground state.", "The crystal's relaxation moved far from the starting structure.", "The crystal lies 22 meV per atom above another structure of this formula, one from the Materials Project in space group P1.", "At its size, the gap in r²SCAN is typically 20 to 40% too narrow, by our tests, and can be under half the real one."]}, "run_times": {"this_property": ["Our DFT code, r²SCAN single point with Bader charges (31 atoms, 168 k-points): 22 s on 16 vCPUs (AMD EPYC)."]}}